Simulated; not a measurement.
{"formula": "Sr3P6O6N8", "space_group": "P-3", "property": "barrier to an ion's migration", "of": {"ion": "Sr", "charge": 2, "mechanism": "vacancy", "path": "the easiest"}, "method": {"name": "HSE06 in a supercell, on paths from nudged elastic bands in the learned potential PET-MAD", "program": "The DFT code, with UPET 0.3.1 and ASE 3.30 for the paths", "known_error": "In our tests on 21 barriers of charged defects in insulators, nearly all of them vacancies, HSE06 missed the measured one by 0.16 eV on average and was too low in 17, where r²SCAN missed by 0.13 eV."}, "notes": ["The barrier is the least energy, above the lowest form of one isolated vacancy, at which the hops that were found join into an endless path. The energy to make the vacancy, its binding to other defects, and zero-point motion are left out.", "The supercell has 69 atoms and repeats every 9.5 Å, with the crystal's lattice held. The vacancy is made by removing Sr²⁺, against a uniform background charge, so no polaron goes with it. The lattice is r²SCAN's, and HSE06's own could give another barrier. The potential has no notion of charge, so its own energies may be those of another charge.", "The potential's own figures and the size corrections come from structures that the learned potential PET-MAD relaxed and DFT didn't. The potential was trained on r²SCAN, and has no notion of charge.", "Each energy has its own size correction, for the strain between the defect and its periodic copies, which the potential finds in a cell of 276 atoms. By a sum over point charges, the charge's interaction with its copies makes the barrier too high by about 1.3 eV divided by the static permittivity, which wasn't calculated.", "HSE06 samples the supercell's whole zone with one special k-point.", "The limiting hop is that of DFT's path, and needn't be the one that sets the potential's own barrier.", "An element's sites are numbered in the order in which the structure lists them.", "Fixed settings of the search for hops, unless a run says otherwise: BFGS relaxes the defect's forms to 0.015 eV/Å or for 150 steps, whichever comes first. Each hop is first relaxed halfway along, in up to 5 of the roomiest ways past the atoms in between. Only hops that may bear on a barrier, and a few more, get a band, by one of those ways. Another way gets one only if its middle lies below that band's top, so a lower way can be missed. A band starts with 5 to 9 images between its ends, and has springs of 1 eV/Å² and the improved tangent. FIRE moves it to 0.3 eV/Å or for 25 steps, and then, with its top image climbing and looser limits for the others, to 0.04 eV/Å or for 80 steps. A band that passes a resting place is split there. A top image that hasn't settled is then moved on its own, by BFGS. A hop is given up if its ends relax to other places, if over 0.12 eV/Å is left on its top image, or if an atom jumps over 2.2 Å between images. In a larger cell BFGS relaxes each form and saddle to 0.01 eV/Å or for 110 steps, with a saddle kept from moving along its unstable mode, or along its band if none is found. It counts as lost there if its fastest atom's distance to one of its 4 nearest neighbours changes by over 0.3 Å. Any band still running 120 minutes into the search is stopped, and so is any relaxation at 180 minutes.", "Fixed settings of the denser bands in PET-MAD: up to 12 hops that still have no saddle, and may decide the easiest path or the barrier that was asked for, get such bands from two starts, and keep the lower. Those have 7 to 35 images between their ends, whatever number the run has set, and springs of 5 eV/Å². FIRE moves them whole for up to 250 steps, and only then do their top images climb, by BFGS. They are given up 220 minutes into the search, and in this potential the search's other two limits on time are 180 minutes longer than usual.", "Fixed settings of DFT's correction of a hop: it takes up to 10 quasi-Newton steps, which start from the potential's force constants and move no atom over 0.2 Å. They end once the next is predicted to change the energy by under 0.02 eV, or 0.06 after the last that is allowed, and that change is added. A saddle whose first forces reach 0.15 eV/Å (rms) is also tested by a step off it, if any step is left. HSE06 takes its own such steps after the semilocal functional's, from that one's geometry and force constants wherever it has settled the cell.", "The remaining notes are on the crystal's structure and ground state.", "The gap in r²SCAN is typically 20 to 30% too narrow, by our tests."], "caution": "Some of these results are doubtful; see the notes after them.", "structure": {"cell": {"a": 7.312, "c": 6.031}, "sites": [["Sr", "1a", 0, 0, 0], ["Sr", "2d", "1/3", "2/3", 0.1158], ["P", "6g", 0.176, 0.3982, 0.6104], ["O", "6g", 0.0739, 0.3641, 0.8387], ["N", "2d", "1/3", "2/3", 0.58], ["N", "6g", 0.0275, 0.3302, 0.3942]], "relaxed_in": "r²SCAN", "starting_structure": "a measured one from the Crystallography Open Database"}, "values": {"barrier_eV": 2.22, "path_crosses_the_crystal": "in the ab plane", "hops_calculated_in_DFT": [{"between": "Sr2 and Sr2", "length_Å": 4.45, "saddle_above_the_lowest_form_eV": 2.22}, {"between": "Sr2 and Sr1", "length_Å": 4.28, "saddle_above_the_lowest_form_eV": 2.25}], "energy_above_the_lowest_form_eV": {"Sr2": 0.0, "Sr1": 0.08}, "neighbours_of_the_moving_ion": {"at_the_limiting_saddle": "2 O at 2.23 Å and 2 N at 2.66 Å", "nearest_other_atom_there": "O at 2.77 Å", "nearest_O_there_had_they_not_moved": "1.66 Å", "nearest_O_when_it_is_on_its_lattice_site": "6 at 2.66 to 2.89 Å"}, "size_correction_in_the_barrier_eV": -0.18, "by_the_learned_potential_alone": {"barrier_eV": 2.45, "energies_along_the_limiting_hop_without_size_correction_eV": [0.05, 0.39, 1.29, 2.28, 2.7, 2.24, 1.26, 0.37, 0.04], "limiting_hop_bows_by_Å": 0.0}}, "ground_state": {"method": "r²SCAN", "program": "dft", "energy_above_hull_meV_per_atom": 0, "magnetic_order": "none"}, "notes_on_the_results": {"notes": ["As the potential relaxes it, without DFT, the vacancy is lowest at Sr1. It is 0.09 eV higher at Sr2.", "The potential's figures are counted from its own lowest form, which it puts 0.09 eV below the one that is lowest in HSE06.", "For comparison, r²SCAN by the DFT code puts the limiting saddle 2.42 eV above the same form of the vacancy, with the same correction for the cell's size, where HSE06 has 2.22. r²SCAN's forces were already small for the vacancy, which it left as the potential had relaxed it.", "On the vacancy as the potential had relaxed it, HSE06 found forces of 0.14 eV/Å (rms), and took 1 step, which moved atoms by up to 0.03 Å. On the saddle as r²SCAN had relaxed it, HSE06 found forces of 0.15 eV/Å (rms), and took 1 step, which moved atoms by up to 0.02 Å.", "In the supercell the potential has 2.88 eV for the saddle that limits its own easiest path, and on the same structures, with no atom moved, a second potential, PET-OMat, has 2.94 eV.", "The search follows a limited number of forms and hops, and can miss a lower path. Of 5 candidate hops, 2 were followed to a saddle."]}, "run_times": {"this_property": ["HSE06 single point, 10 runs: from 9 s (23 atoms, 12 k-points) to 31 s (68 atoms, 1 k-point, charged cell) on 16 vCPUs (AMD EPYC), summing to 4.2 min.", "r²SCAN single point, 6 runs: from 5 s (23 atoms, 12 k-points) to 17 s (68 atoms, 1 k-point, charged cell) on 4 vCPUs (AMD EPYC), summing to 79 s.", "The learned potential PET-MAD, relaxations and nudged elastic bands for a vacancy's hops, then single points of the smaller cell in PET-OMat (68 atoms, at least 2 paths, minima and saddles relaxed again with 275 atoms): 4.7 min on 16 vCPUs (AMD EPYC).", "The learned potential PET-MAD, finite-difference Hessian to precondition DFT's steps, 4 runs (68 atoms): 74 to 77 s each on 4 vCPUs (AMD EPYC), summing to 5.0 min.", "r²SCAN single point, 3 runs (68 atoms, 1 k-point, charged cell): 16 to 17 s each on 4 vCPUs (AMD EPYC), summing to 50 s.", "Together these used 2.9 vCPU-hours."]}}